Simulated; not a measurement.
{"formula": "Sc8CuIn3", "space_group": "P6_3mc", "property": "electric field gradients and quadrupole couplings", "method": {"name": "r²SCAN", "program": "dft", "known_error": "In our tests on 74 crystals, none a known magnet or with a U, 83 quadrupole couplings lay typically 10% from the measured ones, but small ones can be far off, and in four salts with nearly degenerate d orbitals Fe's Mössbauer splittings were mostly 1.6 to 3 times too large."}, "notes": ["The gradients are for atoms at rest. Vzz is the tensor's principal value of largest size. A coupling is the size of eQVzz/h, for the isotope's tabulated quadrupole moment Q (Stone, IAEA, INDC(NDS)-0833, 2021). A site's number counts its element's sites in the structure's order.", "Spin–orbit coupling is left out, which can move the gradients at and beside In. In our tests it moved some heavy elements' by next to nothing, and Bi's in Bi₂Se₃ by over half.", "The gradients are those of the magnetic state, whose order, uneven filling of the orbitals or slight distortion can give a site a gradient or an asymmetry that the structure's symmetry forbids. Where it makes a site's atoms differ, the largest is given. An NQR line leaves out the hyperfine field of that order, which would split it.", "The remaining notes are on the crystal's structure and ground state.", "r²SCAN can give a metal moments that are too large, or that the real one lacks, and can choose the wrong order."], "caution": "Some of these results are doubtful; see the notes after them.", "structure": {"cell": {"a": 9.857, "c": 6.341}, "sites": [["Sc", "2a", 0, 0, 0], ["Sc", "2b", "1/3", "2/3", 0.1271], ["Sc", "6c", 0.1767, 0.8233, 0.7639], ["Sc", "6c", 0.4792, 0.5208, 0.4863], ["Cu", "2b", "1/3", "2/3", 0.7171], ["In", "6c", 0.1648, 0.8352, 0.2472]], "relaxed_in": "r²SCAN", "starting_structure": "a guess, made by putting other elements into another crystal's structure, and relaxing or resizing it with learned potentials"}, "values": {"sites": {"Sc1": {"Vzz_1e21_V_per_m2": -1.59, "asymmetry": 0.0, "isotope": "45Sc", "quadrupole_coupling_size_MHz": 8.45, "highest_NQR_line_MHz": 1.81}, "Sc2": {"Vzz_1e21_V_per_m2": 0.28, "asymmetry": 0.0, "isotope": "45Sc", "quadrupole_coupling_size_MHz": 1.48, "highest_NQR_line_MHz": 0.316}, "Sc3": {"Vzz_1e21_V_per_m2": -2.34, "asymmetry": 0.7, "isotope": "45Sc", "quadrupole_coupling_size_MHz": 12.5, "highest_NQR_line_MHz": 2.53}, "Sc4": {"Vzz_1e21_V_per_m2": -2.19, "asymmetry": 0.54, "isotope": "45Sc", "quadrupole_coupling_size_MHz": 11.7, "highest_NQR_line_MHz": 2.42}, "Cu": {"Vzz_1e21_V_per_m2": 2.3, "asymmetry": 0.0, "Vzz_axis": "along c (towards a neighbouring Sc)", "isotope": "63Cu", "quadrupole_coupling_size_MHz": 12.3, "highest_NQR_line_MHz": 6.13}, "In": {"Vzz_1e21_V_per_m2": 3.87, "asymmetry": 0.92, "isotope": "115In", "quadrupole_coupling_size_MHz": 72.3, "highest_NQR_line_MHz": 11.2}}}, "ground_state": {"method": "r²SCAN", "program": "dft", "energy_above_hull_meV_per_atom": 9, "magnetic_order": "ferromagnetic", "kind_of_order_is_decided_in_this_method": false}, "notes_on_the_results": {"notes": ["By Löwdin's projections, Cu's d orbitals hold 9.64 electrons, and dxy + dx²−y² − (dxz + dyz)/2 − dz² is −0.01, with z along the axis of Vzz. These counts move charge from anions to cations, so they compare only between sites with like neighbours, and to about 0.03 electron. A positive imbalance makes Vzz more positive, but uneven p orbitals, which aren't counted, often outweigh it.", "At Sc1, Sc2, Sc3, Sc4 and In, a coarser mesh of k-points may change the gradient by up to a quarter, or by 0.04 × 10²¹ V/m² where it is small.", "Where the asymmetry is near 1, Vzz's sign and axis say little.", "The remaining notes are on the crystal's structure and ground state.", "The magnetic order is undecided, since the lowest states are too close to rank with confidence."]}, "run_times": {"this_property": ["r²SCAN single point with electric field gradients, 2 runs (24 atoms, spin-polarised): 1.7 min (200 k-points) and 4.2 min (490 k-points) on 16 vCPUs (AMD EPYC).", "r²SCAN single point (24 atoms, 288 k-points, spin-polarised): 3.3 min on 16 vCPUs (AMD EPYC).", "Together these used 2.5 vCPU-hours."]}}